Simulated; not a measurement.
{"formula": "CaBi2ZrO6", "space_group": "R3", "property": "second-order optical susceptibility", "method": {"name": "r²SCAN perturbation theory to third order, for the electrons at low frequency with the ions held", "program": "The DFT code, with our own scripts for the figures over directions", "known_error": "In our tests on 17 crystals with gaps over 1.5 eV in r²SCAN, a main entry was typically 15% from the one measured with infrared light and at worst 3 times it, in NaNO₂, and small entries were far rougher."}, "notes": ["The response has local fields but no excitons, and keeps r²SCAN's own gap, which is about 3.9 eV on its k-mesh, though a mesh can miss the band edges.", "d is half of χ⁽²⁾, in Voigt's notation with x along a and z along c. Symmetry, and Kleinman's at low frequency, gives the entries that aren't listed, and all change sign in the inverted crystal.", "A powder's d is Kurtz and Perry's root mean square over orientations, which ignores phase matching. The largest d is a size, without its sign.", "Where a cation has a lone pair, as Pb, Bi and Sn can, r²SCAN can greatly overstate the polar distortion, as it did in PbTiO₃ and Sn₂P₂S₆.", "The tests that give the known error had no compound of Bi.", "The values leave out spin–orbit coupling.", "The remaining notes are on the crystal's structure and ground state.", "With spin–orbit coupling a gap in r²SCAN is usually too narrow, so it needn't be nearer the real one than the gap without."], "structure": {"cell": {"a": 5.932, "c": 14.879}, "sites": [["Ca", "3a", 0, 0, 0], ["Bi", "3a", 0, 0, 0.2172], ["Bi", "3a", 0, 0, 0.714], ["Zr", "3a", 0, 0, 0.5042], ["O", "9b", 0.0148, 0.4199, 0.7804], ["O", "9b", 0.0271, 0.7503, 0.6087]], "relaxed_in": "r²SCAN", "starting_structure": "a calculated one from the Alexandria database"}, "values": {"powder_d_pm_per_V": 7.99, "largest_d_with_pump_and_harmonic_polarised_alike_pm_per_V": 10.6, "light_polarised_for_that_d": "at θ = 52° from z and φ = −11° from x", "d_pm_per_V": {"d31": 6.58, "d33": 6.3, "d11": 2.67, "d22": 1.75}, "refractive_indices_for_light_polarised": {"across c": 2.273, "along c": 2.206}, "miller_ratio_pm_per_V": 0.119}, "ground_state": {"method": "r²SCAN", "program": "dft", "energy_above_hull_meV_per_atom": 46, "magnetic_order": "none"}, "notes_on_the_results": {"notes": ["Miller's ratio is the powder's d over the cube of the mean linear susceptibility. The run bounds its own numerical error at 0.03 pm/V in an entry of d.", "The remaining notes are on the crystal's structure and ground state.", "Without spin–orbit coupling, a wide gap in r²SCAN of an oxide of Bi is typically within about 10% of the measured edge of absorption."]}, "run_times": {"this_property": ["r²SCAN DFPT Raman tensors and χ⁽²⁾ with their ground state (10 atoms, 3×3×3 k-mesh, 5×5×5 k-mesh for the density and further k-points of its own for the field's response): 23 s on 16 vCPUs (AMD EPYC)."]}}